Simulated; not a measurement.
{"formula": "Sr3SnS4", "space_group": "Pmmm", "property": "relaxed structure and formation energy", "method": {"name": "r²SCAN+rVV10", "program": "dft", "known_error": "On compounds with a large volume per atom in our tests, it missed measured formation enthalpies by 0.06 eV per atom and volumes by 1.7% on average. Its competing phases and elements may have used any of our builds. Put on one zero, their energies agreed within 0.13 meV per atom in nine of ten, but about one magnetic run in fifty ended in another state."}, "notes": ["A learned potential took the relaxation's first steps, and DFT finished it. No distortion of lower symmetry was looked for, except any that an order of spins or orbitals brings, so the crystal may be unstable against one.", "The values with spin–orbit coupling rest on a further run, with no atom moved. All the others leave it out.", "The hull is built from a list of measured and predicted phases of these elements, in the same method. Most of those were relaxed by a learned potential and then loosely by DFT, which in a few left the potential's cell as it was.", "A label such as Sr1 counts that element's sites, in the structure's order.", "The formation energy is relative to fcc Sr (ferromagnetic in r²SCAN+rVV10, unlike the real metal; the moments lower that metal by about 8 meV per Sr atom), grey Sn and orthorhombic S₈.", "The gap in r²SCAN+rVV10 is typically 20 to 30% too narrow, by our tests."], "structure": {"cell": {"a": 4.224, "b": 5.961, "c": 8.456}, "sites": [["Sr", "1a", 0, 0, 0], ["Sr", "2t", 0.5, 0.5, 0.2527], ["Sn", "1c", 0, 0, 0.5], ["S", "1e", 0, 0.5, 0], ["S", "1g", 0, 0.5, 0.5], ["S", "2s", 0.5, 0, 0.253]], "relaxed_in": "r²SCAN+rVV10", "before_relaxation": {"source": "a calculated one, made by putting other elements into a structure from the Materials Project or the Crystallography Open Database and relaxing it with the learned potential PET-OMat", "space_group": "Pmmm", "cell": {"a": 4.259, "b": 6.021, "c": 8.526}, "sites": [["Sr", "1a", 0, 0, 0], ["Sr", "2t", 0.5, 0.5, 0.2526], ["Sn", "1c", 0, 0, 0.5], ["S", "1e", 0, 0.5, 0], ["S", "1g", 0, 0.5, 0.5], ["S", "2s", 0.5, 0, 0.2531]]}}, "values": {"formation_energy_eV_per_atom": -1.96, "energy_above_hull_meV_per_atom": 40, "cohesive_energy_eV_per_atom": 4.66, "band_gap_eV": 1.62, "gap_is_direct": false, "least_direct_gap_eV": 1.84, "density_g_per_cm3": 3.98, "volume_Å3_per_atom": 26.61, "magnetic_order": "none", "formation_energy_with_spin_orbit_eV_per_atom": -1.957, "band_gap_with_spin_orbit_eV": 1.58, "least_direct_gap_with_spin_orbit_eV": 1.71, "dimensions_of_bonding": 3, "is_polar": false, "nearest_neighbours_Å": {"Sn–S": 2.97, "Sr–S": 2.97}, "neighbours": {"Sr1": "6 S (2 at 2.98 and 4 at 3.01 Å) [SrS₆ octahedron]", "Sr2": "6 S (2 at 2.97, 2 at 2.98 and 2 at 3.00 Å) [SrS₆ octahedron]", "Sn": "6 S (4 at 2.97 and 2 at 2.98 Å) [SnS₆ octahedron]", "S1": "6 Sr (2 at 2.98 and 4 at 3.00 Å)", "S2": "4 Sr at 2.97 Å and 2 Sn at 2.98 Å", "S3": "2 Sn at 2.97 Å and 4 Sr (2 at 2.98 and 2 at 3.01 Å)"}, "lowest_mixture_of_other_formulas": [{"formula": "SrS", "space_group": "Fm-3m", "share_of_atoms": 0.5, "formation_energy_eV_per_atom": -2.489, "structure_is_from": "the Materials Project"}, {"formula": "SrSnS2", "space_group": "P2_1/c", "share_of_atoms": 0.5, "formation_energy_eV_per_atom": -1.512, "structure_is_by_analogy": true}], "energy_above_that_mixture_meV_per_atom": 40}, "notes_on_the_results": {"notes": ["Through its 6 S, Sr1 shares edges with 10 Sr and 2 Sn, and corners with 2 Sr (Sr–S–Sr 180°) and 4 Sn. Through its 6 S, Sr2 shares edges with 8 Sr and 4 Sn, and corners with 6 Sr (Sr–S–Sr 180°). Through its 6 S, Sn shares edges with 10 Sr and 2 Sn, and corners with 4 Sr and 2 Sn (Sn–S–Sn 180°).", "Another structure of this formula, one from OQMD in space group Pmm2, lies 12 meV per atom below the crystal. That structure has a formation energy of −1.973 eV per atom and 26.8 Å³ per atom, and is listed with 8 atoms in its primitive cell. On its own mesh of k-points, that structure's gap is 1.2 eV in r²SCAN+rVV10.", "The relaxed crystal is itself among the listed phases, one built by analogy with a form of Sr₃PbS₄.", "No moments survive from a start with parallel spins.", "The band gap is indirect, from the zone-boundary point k = (0, 0.5, 0.5) to the zone-boundary point k = (0.5, 0.5, 0). The least direct gap lies at the zone-boundary point k = (0.5, 0.5, 0.5). Here k is in the reciprocal axes of the conventional cell."]}, "run_times": {"relaxation_and_ground_state": ["The learned potential PET-MAD, first guess at the structure, which DFT may not use (8 atoms): 18 s on 4 vCPUs (AMD EPYC).", "r²SCAN+rVV10 single point, 2 runs (8 atoms): 6 s (54 k-points, spin-polarised) and 10 s (36 k-points) on 4 vCPUs (Intel Xeon).", "r²SCAN+rVV10 relaxation, 2 runs (8 atoms): 10 s (54 k-points, 5 steps) and 11 s (200 k-points, 4 steps) on 4 vCPUs.", "r²SCAN+rVV10 single point with band energies, 3 runs (8 atoms, 48 k-points): from 5 s (bands at 8 k-points) to 13 s (bands at 82 k-points) on 4 vCPUs, summing to 26 s.", "r²SCAN+rVV10+SOC single point with band energies (8 atoms, 36 k-points, bands at 13 k-points): 11 s on 4 vCPUs (Intel Xeon 6975P-C).", "Together these used 6.1 vCPU-minutes."]}}